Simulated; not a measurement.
{"formula": "Ti3O3N2", "space_group": "Cmcm", "property": "elastic stiffness", "method": {"name": "r²SCAN, from the stresses under strains of about 1% with the atoms relaxed, at 0 K", "program": "dft", "known_error": "In our tests of r²SCAN on semiconductors and insulators without moments, the bulk modulus was typically 6% from the measured one (167 crystals), and the shear modulus 4%, mostly too high (57)."}, "notes": ["The constants are the independent ones, in Voigt's notation, with x along a and y in the plane of a and b.", "The first three moduli are a polycrystal's, as Hill's means of Reuss's and Voigt's bounds, and they give the sound speeds and the Debye temperature. The hydrostatic bulk modulus is a single crystal's, in the limit of zero pressure. The minimum conductivity is Cahill's estimate of what vibrations alone would carry in the same solid fully disordered, at high temperature, and isn't the crystal's.", "An elastically stable crystal can still have unstable vibrations.", "The remaining notes are on the crystal's structure and ground state.", "The gap in r²SCAN is typically 20 to 30% too narrow, by our tests."], "structure": {"cell": {"a": 3.813, "b": 9.749, "c": 9.833}, "sites": [["Ti", "4c", 0, 0.1992, 0.25], ["Ti", "8f", 0, 0.1433, 0.5528], ["O", "4c", 0, 0.7511, 0.25], ["O", "8f", 0, 0.0449, 0.118], ["N", "8f", 0, 0.3071, 0.0772]], "relaxed_in": "r²SCAN", "starting_structure": "a calculated one from the Materials Project"}, "values": {"bulk_modulus_GPa": 198, "shear_modulus_GPa": 91.8, "young_modulus_GPa": 238, "poisson_ratio": 0.3, "elastically_stable": true, "elastic_constants_GPa": {"C11": 371, "C12": 153, "C13": 154, "C22": 322, "C23": 72.6, "C33": 352, "C44": 79.2, "C55": 131, "C66": 54.0}, "density_g_per_cm3": 3.99, "hydrostatic_bulk_modulus_GPa": 195, "bulk_modulus_bounds_GPa": [195, 201], "shear_modulus_bounds_GPa": [86.4, 97.1], "universal_anisotropy_index": 0.65, "bulk_over_shear_modulus": 2.16, "young_moduli_along_x_y_z_GPa": [256, 259, 288], "linear_compressibilities_along_x_y_z_per_TPa": [0.97, 2.2, 1.96], "longitudinal_sound_speed_km_per_s": 8.96, "transverse_sound_speed_km_per_s": 4.8, "mean_sound_speed_km_per_s": 5.36, "debye_temperature_K": 708, "minimum_lattice_thermal_conductivity_W_per_m_K": 2.0}, "ground_state": {"method": "r²SCAN", "program": "dft", "energy_above_hull_meV_per_atom": 14, "magnetic_order": "none"}, "run_times": {"this_property": ["r²SCAN relaxation in a fixed cell for the elastic constants, 6 runs (16 atoms, 108 k-points): from 18 s (6 steps) to 53 s (8 steps) on 16 vCPUs, summing to 3.0 min."]}}